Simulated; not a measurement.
{"formula": "CaCuCl4", "space_group": "P2_1/c", "property": "magnetic ground state among collinear orders", "method": {"name": "r²SCAN+U+rVV10 (U = 3 eV on Cu)", "program": "dft", "known_error": "It can choose the wrong order, or give one to a crystal that really has none, and on three antiferromagnets of divalent Cu in our tests, r²SCAN with a U made the strongest coupling 1.3 to 1.9 times the measured one. Its competing phases and elements may have used any of our builds. Put on one zero, their energies agreed within 0.13 meV per atom in nine of ten, but about one magnetic run in fifty ended in another state."}, "notes": ["The moments are spins alone, and a site's is that within a sphere whose radius is about 0.4 of its atom's shortest bond.", "A label such as Cl1 counts that element's sites, in the structure's order.", "In our tests on five chlorides and bromides, the gap in r²SCAN with a U was up to 1.5 eV too narrow."], "caution": "Some of these results are doubtful; see the notes after them.", "structure": {"cell": {"a": 7.283, "b": 6.03, "c": 7.442, "beta": 118.26}, "sites": [["Ca", "2a", 0, 0, 0], ["Cu", "2d", 0.5, 0, 0.5], ["Cl", "4e", 0.1922, 0.202, 0.3685], ["Cl", "4e", 0.3479, 0.7423, 0.7339]], "relaxed_in": "r²SCAN+U+rVV10 (U = 3 eV on Cu)", "starting_structure": "a calculated one from the Alexandria database"}, "values": {"magnetic_order": "ferromagnetic", "kind_of_order_is_decided_in_this_method": false, "net_moment_μB_per_formula_unit": 1.0, "magnetisation_T": 0.081, "site_moments_μB": {"Cu": 0.61, "Cl1": 0.07, "Cl2": 0.08}, "list_of_orders": [{"order": "parallel spins", "energy_meV_per_magnetic_atom": 0}, {"order": "spins opposed in none of the Cu–Cu pairs at 4.79 Å, none at 6.03 Å and all at 7.09 Å", "energy_meV_per_magnetic_atom": 0.5}, {"order": "spins opposed in 1/4 of the Cu–Cu pairs at 4.79 Å, half at 6.03 Å and 1/4 at 7.09 Å", "energy_meV_per_magnetic_atom": 1.0}, {"order": "spins opposed in half of the Cu–Cu pairs at 4.79 Å, all at 6.03 Å and half at 7.09 Å", "energy_meV_per_magnetic_atom": 1.9}, {"order": "spins opposed in all of the Cu–Cu pairs at 4.79 Å, none at 6.03 Å and none at 7.09 Å", "energy_meV_per_magnetic_atom": 3.4}]}, "ground_state": {"method": "r²SCAN+U+rVV10", "program": "dft", "energy_above_hull_meV_per_atom": 56}, "notes_on_the_results": {"notes": ["By their coarse meshes of k-points, the list's energies can be several meV off.", "The magnetic order is undecided, since the lowest states are too close to rank with confidence. One of them has opposed spins and no net moment, and the values are for another.", "This is the lowest state found from 12 collinear starts. The list's distances and energies, per Cu, are from rougher runs with fewer k-points, on the structure relaxed from parallel spins. With the full k-points, and relaxed only where that promised a gain, the best other state lies 0.5 meV per Cu higher. In the rougher runs, an opposed order at +2.0 meV per Cu has a gap in r²SCAN+U+rVV10 that is 0.07 eV wider than parallel spins'. The list leaves out further states, from +2.0 up.", "The electrons with a U may settle in several states, and this is the lowest that a search found in this cell."]}}